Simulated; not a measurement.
{"formula": "Y2ScInS6", "space_group": "R3", "property": "point defect", "of": {"defect": "Mn on Sc's site"}, "method": {"name": "HSE06 supercell at one k-point, with the atoms held where r²SCAN left them after a search in PBEsol, and corrected for its size", "program": "VASP 6.6.1, with our DFT code for the band gap and the permittivities, and pydefect 0.10.1 for the correction", "known_error": "Twelve levels of V to Ni in five semiconductors, none an oxide or halide, lay 0.2 eV too near the valence band on average and up to 0.75."}, "notes": ["Charges from +5 to −4 were calculated, in a supercell of 50 atoms whose images lie 9.8 Å apart. There, at one mean-value k-point, away from Γ, VASP relaxed 57 defect structures with PBEsol, and then, with r²SCAN, the best at each charge that the defect held. A relaxation stops, often at its first step in the second functional, once it is predicted to gain under 4 meV more in the first or 8 meV in the second, and that gain is counted. One that runs out of steps may have up to 50 meV left. The size correction (after Kumagai and Oba) uses a static permittivity of 18 to 20 by axis.", "Where Mn has a partly filled d or f shell, its levels are less sure, since its structures and spins come from semilocal functionals, and a hybrid too can misplace such a shell.", "Only the nearest neighbours are listed, so longer bonds may be left out.", "The remaining notes are on the crystal's structure and ground state.", "The gap in r²SCAN is typically 20 to 30% too narrow, by our tests."], "caution": "Some of these results are doubtful; see the notes after them.", "values": {"host_band_gap_eV": 2.65, "stable_charges": [3, 0, -1], "further_charges_may_be_stable": true, "transition_levels": [{"charges": "+3/0", "above_valence_band_eV": 0.62, "below_conduction_band_eV": 2.03}, {"charges": "0/-1", "above_valence_band_eV": 0.71, "below_conduction_band_eV": 1.94}]}, "structure": {"cell": {"a": 6.731, "c": 17.961}, "sites": [["Y", "3a", 0, 0, 0], ["Y", "3a", 0, 0, 0.4954], ["Sc", "3a", 0, 0, 0.6978], ["In", "3a", 0, 0, 0.2024], ["S", "9b", 0.0415, 0.348, 0.7683], ["S", "9b", 0.0427, 0.684, 0.2684]], "relaxed_in": "r²SCAN", "starting_structure": "a calculated one from the Alexandria database"}, "ground_state": {"method": "r²SCAN", "program": "our DFT code", "energy_above_hull_meV_per_atom": 52, "magnetic_order": "none"}, "notes_on_the_results": {"notes": ["VASP then ran HSE06 on seven of the defect's structures and on the perfect cell, with the atoms held. Those are the states that were stable in r²SCAN or might become so, with any other spin that lay lowest in PBEsol but that neither of the two could hold, and the hybrid hasn't tested any other charge. The valence-band top is the perfect cell's highest level, moved by r²SCAN's step from its k-point to the true top, and the gap of 2.6 eV is HSE06's by our DFT code.", "As the Fermi level rises through the gap, the defect's charge goes from +3 to 0, then −1. (+3/0) lies 0.62 eV above the valence-band top and 2.03 eV below the conduction-band bottom. It takes more than one electron at once (negative U), and there the charge +2 lies 0.53 eV higher and +1 lies 0.05 eV higher. (0/−1) lies 0.71 eV above the valence-band top and 1.94 eV below the conduction-band bottom.", "Counting from the valence-band top, the study from r²SCAN's energies, in the same gap, has (+3/+1) at 0.55 eV; (+1/0) at 0.92 eV; (0/−1) at 1.04 eV.", "At a charge of +3, with three unpaired electrons and 87% of the atoms' spin on one Mn, it has 6 S at 2.26 to 2.53 Å, where Sc had 6 S at 2.55 to 2.65 Å, and lies 0.4 Å off the site, and one S atom has moved 1.2 Å off its site, and two S have formed a bond of 2.07 Å. At a charge of 0, with four unpaired electrons and 92% of the atoms' spin on one Mn, it has 6 S at 2.39 to 2.68 Å, where Sc had 6 S at 2.55 to 2.65 Å. At a charge of −1, with five unpaired electrons and 96% of the atoms' spin on one Mn, it has 6 S at 2.55 to 2.70 Å, where Sc had 6 S at 2.55 to 2.65 Å.", "In HSE06 some of the charge is in a band at a charge of −2, so that state is left out.", "HSE06 often makes so wide a gap too narrow, by a few tenths of an eV or, in the widest, by over 2 eV, so levels may lie further from one edge or both than is given, and one just inside the true gap may be missed."]}, "run_times": {"this_property": ["Our DFT code, r²SCAN single point (10 atoms, 50 k-points): 8 s on 4 vCPUs (Intel Xeon).", "Our DFT code, HSE06 single point with band energies (10 atoms, 50 k-points, bands at 2 k-points): 43 s on 16 vCPUs (AMD EPYC).", "Our DFT code, r²SCAN single point with band energies (10 atoms, 98 k-points, bands at 4 k-points): 13 s on 4 vCPUs (Intel Xeon).", "Our DFT code, r²SCAN DFPT Γ-point phonons, permittivity and Born charges with their ground state (10 atoms, 4×4×4 k-mesh, further k-points of its own for the field's response): 39 s on 16 vCPUs (Intel Xeon).", "pydefect, finite-size charge corrections, 71 runs: 1 to 4 s each on 4 vCPUs, summing to 2.6 min.", "Its runs, timed or not, include those on the perfect crystal, and the semilocal search for the defect's structures."]}}